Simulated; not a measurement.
{"material": "amorphous SiO₂/largely crystalline HfO₂ with an oxide layer of 50% Be and 50% Ho, at 10.9×10¹⁴ cations/cm²", "family": "thinner and thicker dipole layers between amorphous silica and largely crystalline hafnia", "design": {"dopant": "Ho", "codopant": "Be", "share": 50, "cations": 12}, "added_cations_1e14_per_cm2": {"Be": 5.44, "Ho": 5.44}, "method": "Learned potentials made this structure. NEP89 quenched the two films, and PET-MAD relaxed them, and then, with every mass set to 25 u, melted the middle of the stack at 5000 K, held it at 3200 K for 4.5 ps, cooled it to 1400 K in 9 ps and then to 100 K, and relaxed it. r²SCAN in our DFT code at 500 eV (PAW, Γ point, dipole correction) then relaxed it for up to 12 steps, towards 0.12 eV/Å. Atoms tagged 0 stayed where the potentials put them, and those tagged 2 moved as one body. The undoped stacks' and crystalline oxides' values were calculated beforehand in our DFT code, with the same PAW files. A threshold shift is the vacuum step of a blank, which is the same stack with a layer of HfO₂, less this stack's. The learned potential is poor for open 4f shells, so it melted Y in place of Ho, and only the DFT relaxation tells the two apart. There Ho is trivalent, with its 4f electrons held in the core, so their levels are left out of the gap. The blank's layer has as many cations as this one. What HSE06 adds to the blank is taken from a blank with eight. No cell was tested for whether bonds still join the silica to the hafnia.", "check_against_measurements": "At this dose the method failed its check. With La, Al and Y, mean shifts from the blank were 0.37 V off, where predicting no shift gives 0.29, though the three came out in the measured order. From the stack with no layer, which wasn't the check's zero, they were 0.20 V off. The measured values were interpolated or scaled from other doses, and the other elements and quantities are unchecked at this one. No measured shift was compared for Be. No measured shift was compared for Ho.", "limits": "There is no silicon channel, gate metal or fixed charge, and the layer was put at the interface by hand. The potentials have no explicit long-range electrostatics. PET-MAD's energies favour large dipoles more than r²SCAN's do, so it probably exaggerates differences between layers. The slab's free faces can set its gap. The melt's height is fixed by an assumed volume for each oxide, which the added thickness mostly repeats.", "note": "This is one small glass. Its step scatters from glass to glass by 0.6 to 1.2 V, depending on the layer, so only the mean of many is a prediction. A state's shares are as our DFT code divides it among the atoms, and another division would give other shares.", "caution": "Some of these results are doubtful; see the notes after them.", "zero_of_the_shifts": "The blank only adds HfO₂ to HfO₂, which should shift nothing, yet its vacuum step lies 0.41 ± 0.05 V from that of the stack with no layer, for an unknown cause. So the zero of these shifts is unsure by about that much, and those from the blank were mostly more negative than the measured ones. This layer's mean shift is negative from the blank and positive from the stack with no layer, so the calculation doesn't show which way it moves a threshold.", "threshold_shift_of_all_cells_V": {"mean": -0.375, "standard_error": 0.075, "cells": 128, "mean_from_the_stack_with_no_layer": 0.035}, "r2SCAN": {"vacuum_step_hafnia_less_silica_eV": -0.536, "slab_gap_eV": 4.403, "highest_filled_state_shares": {"Si": 0.0, "O": 0.94, "Hf": 0.06, "Ho": 0.0, "Be": 0.0}, "lowest_empty_state_shares": {"Si": 0.0, "O": 0.41, "Hf": 0.58, "Ho": 0.0, "Be": 0.0}, "threshold_shift_V": -1.307, "largest_force_left_eV_per_angstrom": 0.084, "dopants": {"Be": {"effective_coordination_number": 2.9, "oxygen_bond_angstrom": 1.563, "share_of_its_oxygens_on_Si": 0.46, "share_of_its_oxygens_on_Hf": 0.46}, "Ho": {"effective_coordination_number": 5.67, "oxygen_bond_angstrom": 2.281, "share_of_its_oxygens_on_Si": 0.53, "share_of_its_oxygens_on_Hf": 0.57}}, "Si_O_Si_bridges": 36, "oxygens_on_one_Si": 24, "O_O_bonds": 0}, "structure_from_the_learned_potentials": {"cell_angstrom": [10.5, 10.5, 30.0], "elements": "Si O O O O Si O Si O O O O O O O O Si O O O O Si Si O Si Si Si Si O O O O O O O O O Si O O O Si Si O O O Si O Si Si Si Si O O Si O O O O O O O Si Si O O Si Si O Si O O Hf O O O Hf O O Hf O Hf Hf Hf O O O Hf Hf Hf O O O O O O O O O O O Hf O Hf Hf O O O Hf Hf O Hf O Hf O O O O O Hf Hf O O O O O Hf O O O O Hf Hf O Hf O O O O O O O Hf Hf Ho O O O O O O O Be O O Be O O O Ho Ho Ho Be Be O Ho O O Be Be Ho", "tags": "111110011001101000000000011101110111111111001001100110110110101100000001212111111121211212121212122122221121111111212222212221112212211122221222111111111111111111111111111", "positions_angstrom": [[2.556, 10.385, 11.488], [5.758, 4.167, 11.601], [10.391, 9.768, 12.833], [3.714, 6.799, 11.256], [4.016, 10.482, 10.716], [8.188, 0.898, 7.146], [1.486, 5.811, 5.497], [5.898, 1.75, 13.586], [1.5, 6.327, 12.643], [5.612, 6.841, 7.493], [10.018, 4.666, 8.756], [7.918, 5.502, 12.103], [0.28, 3.471, 14.548], [2.063, 1.444, 8.117], [8.899, 9.092, 10.599], [3.98, 1.221, 6.168], [5.26, 0.381, 6.739], [0.76, 6.857, 7.812], [5.217, 0.581, 8.34], [10.128, 4.132, 6.25], [8.543, 2.496, 7.472], [6.962, 6.324, 8.292], [1.515, 7.2, 6.406], [6.756, 0.891, 6.334], [4.861, 9.972, 9.448], [2.489, 5.809, 11.447], [9.506, 2.546, 10.767], [1.605, 3.249, 15.467], [9.312, 0.175, 6.172], [8.106, 3.379, 10.403], [9.709, 7.479, 12.612], [3.135, 4.384, 11.966], [3.102, 7.544, 6.62], [2.637, 8.958, 12.354], [6.033, 0.987, 14.983], [2.116, 1.091, 12.39], [6.321, 9.494, 10.157], [2.325, 0.196, 15.864], [1.518, 10.255, 10.243], [10.395, 1.799, 9.587], [6.68, 5.546, 9.68], [7.596, 2.976, 19.622], [1.259, 4.335, 6.21], [4.125, 8.691, 8.755], [1.58, 5.626, 10.101], [7.865, 5.227, 7.426], [2.407, 1.551, 6.487], [1.409, 3.328, 17.05], [4.106, 4.98, 15.513], [0.943, 5.465, 8.633], [9.067, 4.085, 7.505], [7.79, 9.156, 9.44], [6.268, 0.701, 12.353], [0.387, 9.993, 8.036], [9.153, 8.935, 12.181], [1.335, 9.534, 15.174], [1.448, 0.438, 5.791], [8.972, 1.265, 11.662], [4.89, 5.237, 13.935], [7.754, 7.709, 8.725], [10.338, 3.384, 11.87], [8.077, 10.421, 8.491], [7.177, 4.649, 10.949], [4.556, 4.14, 12.68], [0.643, 8.482, 5.853], [5.111, 9.277, 6.414], [0.287, 9.986, 6.413], [4.492, 8.036, 7.298], [2.027, 2.975, 5.753], [0.948, 0.635, 9.037], [1.867, 4.512, 7.713], [4.603, 2.66, 13.365], [8.428, 9.718, 22.965], [7.66, 3.374, 15.94], [4.548, 9.711, 24.451], [0.585, 2.97, 19.844], [0.089, 0.694, 20.386], [8.621, 2.67, 20.866], [8.868, 1.015, 14.831], [4.528, 4.582, 20.4], [6.887, 10.222, 17.082], [7.545, 9.928, 19.077], [0.594, 0.957, 24.062], [4.802, 8.081, 20.288], [7.313, 0.969, 22.681], [0.624, 6.064, 19.984], [0.282, 6.865, 14.936], [5.845, 0.964, 24.075], [0.077, 9.457, 17.224], [3.186, 6.202, 22.97], [3.461, 9.547, 20.928], [1.739, 9.704, 24.489], [5.86, 6.161, 20.158], [4.548, 6.206, 24.452], [7.427, 1.665, 18.705], [1.74, 6.202, 24.489], [5.783, 10.167, 20.084], [6.993, 6.218, 24.503], [1.743, 2.703, 24.488], [3.416, 6.347, 20.78], [4.598, 4.462, 22.487], [0.596, 7.955, 24.066], [4.594, 0.959, 22.49], [0.595, 4.454, 24.065], [2.302, 2.628, 18.691], [8.617, 9.745, 20.83], [4.551, 2.714, 24.444], [7.724, 9.171, 12.945], [7.609, 9.9, 15.279], [10.116, 7.907, 20.282], [1.506, 0.401, 17.25], [4.103, 0.828, 20.323], [6.394, 8.293, 15.137], [9.96, 4.5, 20.412], [9.841, 0.969, 22.478], [3.494, 2.772, 20.868], [9.845, 7.963, 22.482], [4.598, 7.954, 22.493], [9.798, 9.718, 24.436], [5.844, 4.464, 24.077], [8.431, 6.218, 22.97], [2.025, 0.936, 19.816], [7.316, 7.966, 22.685], [6.994, 2.715, 24.497], [6.99, 9.716, 24.494], [0.736, 9.436, 20.765], [7.458, 6.444, 18.957], [9.68, 0.11, 18.608], [2.067, 0.954, 22.674], [9.799, 6.212, 24.444], [9.143, 8.662, 15.883], [8.429, 2.719, 22.966], [3.184, 9.705, 22.972], [3.733, 8.05, 18.633], [0.996, 8.146, 13.594], [5.355, 8.415, 12.473], [9.842, 4.466, 22.481], [2.071, 7.953, 22.68], [7.316, 4.471, 22.686], [2.067, 4.454, 22.675], [3.8, 10.137, 16.029], [9.801, 2.714, 24.438], [5.847, 7.962, 24.079], [3.184, 2.706, 22.967], [4.955, 8.417, 16.806], [6.097, 3.412, 19.968], [2.67, 4.377, 14.988], [3.238, 4.444, 18.853], [6.305, 8.183, 18.74], [8.405, 4.328, 19.064], [8.758, 8.084, 18.769], [8.366, 5.96, 14.887], [7.649, 1.495, 12.289], [3.933, 6.415, 16.249], [7.159, 5.811, 17.176], [9.334, 7.125, 15.391], [4.859, 3.816, 16.289], [2.045, 1.662, 15.079], [7.343, 2.572, 13.4], [5.894, 2.081, 17.001], [2.354, 6.462, 18.589], [0.245, 1.51, 13.342], [3.957, 8.075, 11.997], [7.705, 4.928, 16.047], [8.685, 6.289, 20.803], [9.982, 5.244, 13.273], [0.815, 8.04, 18.274], [4.148, 1.665, 18.434], [8.112, 2.399, 14.878], [6.288, 9.58, 12.168], [6.621, 6.888, 13.531]]}, "structure_after_r2SCAN": {"cell_angstrom": [10.5, 10.5, 30.0], "elements": "Si O O O O Si O Si O O O O O O O O Si O O O O Si Si O Si Si Si Si O O O O O O O O O Si O O O Si Si O O O Si O Si Si Si Si O O Si O O O O O O O Si Si O O Si Si O Si O O Hf O O O Hf O O Hf O Hf Hf Hf O O O Hf Hf Hf O O O O O O O O O O O Hf O Hf Hf O O O Hf Hf O Hf O Hf O O O O O Hf Hf O O O O O Hf O O O O Hf Hf O Hf O O O O O O O Hf Hf Ho O O O O O O O Be O O Be O O O Ho Ho Ho Be Be O Ho O O Be Be Ho", "tags": "111110011001101000000000011101110111111111001001100110110110101100000001212111111121211212121212122122221121111111212222212221112212211122221222111111111111111111111111111", "positions_angstrom": [[2.556, 10.316, 11.466], [5.743, 4.025, 11.464], [10.388, 9.669, 12.803], [3.736, 6.674, 11.23], [4.02, 10.472, 10.713], [8.188, 0.898, 7.146], [1.486, 5.811, 5.497], [5.868, 1.631, 13.499], [1.54, 6.189, 12.647], [5.612, 6.841, 7.493], [10.018, 4.666, 8.756], [7.89, 5.401, 12.059], [0.269, 3.364, 14.462], [2.063, 1.444, 8.117], [8.932, 9.067, 10.551], [3.98, 1.221, 6.168], [5.26, 0.381, 6.739], [0.76, 6.857, 7.812], [5.217, 0.581, 8.34], [10.128, 4.132, 6.25], [8.543, 2.496, 7.472], [6.962, 6.324, 8.292], [1.515, 7.2, 6.406], [6.756, 0.891, 6.334], [4.861, 9.972, 9.448], [2.497, 5.703, 11.423], [9.482, 2.506, 10.726], [1.595, 3.133, 15.375], [9.312, 0.175, 6.172], [8.108, 3.337, 10.306], [9.771, 7.359, 12.47], [3.118, 4.239, 11.836], [3.102, 7.544, 6.62], [2.645, 8.859, 12.272], [6.005, 0.896, 14.905], [2.094, 0.999, 12.381], [6.324, 9.469, 10.135], [2.324, 0.07, 15.769], [1.528, 10.224, 10.211], [10.39, 1.786, 9.553], [6.67, 5.532, 9.662], [7.613, 2.85, 19.413], [1.259, 4.335, 6.21], [4.125, 8.691, 8.755], [1.558, 5.614, 10.096], [7.865, 5.227, 7.426], [2.407, 1.551, 6.487], [1.385, 3.226, 16.953], [4.126, 4.843, 15.369], [0.943, 5.465, 8.633], [9.067, 4.085, 7.505], [7.798, 9.153, 9.427], [6.301, 0.552, 12.315], [0.387, 9.993, 8.036], [9.183, 8.821, 12.119], [1.334, 9.396, 15.098], [1.448, 0.438, 5.791], [8.972, 1.208, 11.602], [4.892, 5.074, 13.783], [7.754, 7.709, 8.725], [10.309, 3.33, 11.834], [8.077, 10.421, 8.491], [7.164, 4.573, 10.884], [4.541, 3.985, 12.539], [0.643, 8.482, 5.853], [5.111, 9.277, 6.414], [0.287, 9.986, 6.413], [4.492, 8.036, 7.298], [2.027, 2.975, 5.753], [0.948, 0.635, 9.037], [1.867, 4.512, 7.713], [4.564, 2.501, 13.209], [8.419, 9.577, 22.79], [7.669, 3.258, 15.841], [4.538, 9.57, 24.276], [0.594, 2.849, 19.731], [0.109, 0.57, 20.237], [8.59, 2.55, 20.69], [8.828, 0.907, 14.658], [4.544, 4.452, 20.227], [6.861, 10.078, 16.936], [7.539, 9.794, 18.914], [0.584, 0.815, 23.887], [4.801, 7.955, 20.124], [7.304, 0.828, 22.507], [0.612, 5.944, 19.871], [0.249, 6.75, 14.848], [5.836, 0.823, 23.901], [0.082, 9.313, 17.103], [3.176, 6.061, 22.796], [3.46, 9.405, 20.754], [1.729, 9.563, 24.315], [5.856, 6.035, 20.006], [4.538, 6.064, 24.278], [7.452, 1.516, 18.527], [1.731, 6.06, 24.315], [5.777, 10.048, 19.904], [6.984, 6.076, 24.329], [1.734, 2.562, 24.314], [3.401, 6.211, 20.602], [4.588, 4.32, 22.313], [0.587, 7.813, 23.892], [4.585, 0.818, 22.315], [0.586, 4.313, 23.89], [2.307, 2.519, 18.575], [8.588, 9.563, 20.665], [4.542, 2.572, 24.27], [7.738, 9.006, 12.861], [7.585, 9.769, 15.146], [10.092, 7.796, 20.132], [1.506, 0.264, 17.154], [4.095, 0.686, 20.154], [6.384, 8.164, 15.015], [9.951, 4.376, 20.247], [9.831, 0.827, 22.303], [3.497, 2.646, 20.683], [9.836, 7.822, 22.308], [4.589, 7.812, 22.318], [9.789, 9.576, 24.261], [5.835, 4.323, 23.903], [8.422, 6.076, 22.796], [2.028, 0.806, 19.67], [7.307, 7.824, 22.51], [6.984, 2.574, 24.323], [6.981, 9.574, 24.32], [0.719, 9.31, 20.629], [7.449, 6.32, 18.8], [9.687, -0.03, 18.475], [2.058, 0.813, 22.499], [9.79, 6.071, 24.269], [9.127, 8.562, 15.737], [8.42, 2.577, 22.792], [3.174, 9.564, 22.798], [3.738, 7.89, 18.474], [1.004, 8.027, 13.524], [5.362, 8.292, 12.391], [9.833, 4.325, 22.307], [2.062, 7.812, 22.506], [7.306, 4.33, 22.512], [2.058, 4.312, 22.501], [3.798, 9.997, 15.908], [9.792, 2.573, 24.263], [5.837, 7.82, 23.905], [3.174, 2.564, 22.792], [4.952, 8.283, 16.677], [6.098, 3.302, 19.688], [2.678, 4.241, 14.885], [3.256, 4.337, 18.681], [6.304, 8.055, 18.592], [8.432, 4.192, 18.862], [8.762, 7.945, 18.578], [8.351, 5.854, 14.769], [7.663, 1.369, 12.271], [4.014, 6.311, 16.03], [7.132, 5.698, 17.025], [9.3, 7.022, 15.294], [4.889, 3.682, 16.134], [2.025, 1.542, 15.002], [7.289, 2.49, 13.31], [5.877, 1.95, 16.902], [2.337, 6.331, 18.54], [0.209, 1.431, 13.268], [3.959, 7.974, 11.933], [7.699, 4.805, 15.922], [8.668, 6.151, 20.624], [9.97, 5.156, 13.22], [0.824, 7.915, 18.16], [4.137, 1.539, 18.263], [8.078, 2.287, 14.774], [6.31, 9.445, 12.107], [6.567, 6.732, 13.459]]}, "notes_on_the_results": {"known_limit": "Where our DFT code holds a lanthanide's 4f shell in the core, it uses pslibrary's PAW files with an added f projector. That projector was set by agreement with VASP, so a repeat in VASP isn't wholly independent. "}, "run_times": ["melt and quench of 2 cells with the learned potential PET-MAD, 64 runs (171 atoms): 2,297 to 5,352 s each on 4 vCPUs (AMD EPYC, Intel Xeon).", "r²SCAN relaxation in our DFT code, 128 runs (171 atoms): 134 to 730 s each on 16 vCPUs (AMD EPYC, Intel Xeon).", "HSE06 single point in our DFT code, 4 runs (171 atoms): 404 to 484 s each on 16 vCPUs (AMD EPYC)."]}